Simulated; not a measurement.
{"series": "The V adatom on Al3V (D022)", "what_changes": "the face", "about": "These values are gathered from the members' own records, and the series may have further members that aren't given here. A pair of members is compared in the methods that have both. The methods disagree on it if two put it in opposite orders, each by more than any stated margin, and it's otherwise too close to tell if one is within that margin. Signs are counted likewise. A percentage is null where the mean size is within the margin. Agreement between methods doesn't show that they're right.", "quantities": [{"quantity": "its migration barrier in the easiest direction, in eV", "methods_and_checks": ["Plane-wave DFT, on the structures of each member's meta-GGA, which began from a learned potential's search. PBEsol and RPBE are single points. A migration barrier is the highest saddle of the lowest route found on which the defect advances without end, over the lowest form that has the same atoms, which needn't lie on that route. The faces are bare and relaxed, and are ideal cuts unless a note says otherwise. A plane's energy here is the mean of an ideal cut's two sides, so a single face of another plane can be lower. This method missed its lab check. The main method differed from 11 measured barriers of a metal's own adatom, on faces of Al, Cu, Ir, Rh and W, by 22% on average (9 too high), and gave no value for 1 more. Our limit for passing is 20%. Vacancies, formation energies and compounds' faces are unchecked."], "members": [{"member": "(001)"}, {"member": "(101)", "note": "Its cell has 88 sites. In r²SCAN the V adatom on (101) rests at 0 K as V on Al's site and Al adatom, which is 0.50 eV lower, and its barrier counts from there. The search found other magnetic states, lower by up to 0.85 eV in r²SCAN, 0.36 eV in PBEsol and 0.49 eV in RPBE. Their energies are used, but their structures weren't relaxed again. r²SCAN tends to overstate metals' magnetism. In r²SCAN the Al adatom on (101) forms for under 0.15 eV, so in equilibrium this face wouldn't stay as it was cut.", "r²SCAN": 1.39, "PBEsol": 1.38, "RPBE": 1.23}, {"member": "(112)"}]}, {"quantity": "its activation energy in the easiest direction, with its effective formation from the bulk at the exact composition, in eV", "methods_and_checks": ["Plane-wave DFT, on the structures of each member's meta-GGA, which began from a learned potential's search. PBEsol and RPBE are single points. A migration barrier is the highest saddle of the lowest route found on which the defect advances without end, over the lowest form that has the same atoms, which needn't lie on that route. The faces are bare and relaxed, and are ideal cuts unless a note says otherwise. A plane's energy here is the mean of an ideal cut's two sides, so a single face of another plane can be lower. This method missed its lab check. The main method differed from 11 measured barriers of a metal's own adatom, on faces of Al, Cu, Ir, Rh and W, by 22% on average (9 too high), and gave no value for 1 more. Our limit for passing is 20%. Vacancies, formation energies and compounds' faces are unchecked."], "members": [{"member": "(001)"}, {"member": "(101)", "note": "Its cell has 88 sites. In r²SCAN the V adatom on (101) rests at 0 K as V on Al's site and Al adatom, which is 0.50 eV lower, and its barrier counts from there. The search found other magnetic states, lower by up to 0.85 eV in r²SCAN, 0.36 eV in PBEsol and 0.49 eV in RPBE. Their energies are used, but their structures weren't relaxed again. r²SCAN tends to overstate metals' magnetism. In r²SCAN the Al adatom on (101) forms for under 0.15 eV, so in equilibrium this face wouldn't stay as it was cut.", "r²SCAN": 1.64, "PBEsol": 1.67, "RPBE": 1.47}, {"member": "(112)"}]}]}